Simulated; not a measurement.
{"material": "amorphous SiO₂/largely crystalline HfO₂ with an oxide layer of 50% Nd and 50% Sc, at 3.6×10¹⁴ cations/cm²", "family": "thinner and thicker dipole layers between amorphous silica and largely crystalline hafnia", "design": {"dopant": "Sc", "codopant": "Nd", "share": 50, "cations": 4}, "added_cations_1e14_per_cm2": {"Nd": 1.81, "Sc": 1.81}, "method": "Learned potentials made this structure. NEP89 quenched the two films, and PET-MAD relaxed them, and then, with every mass set to 25 u, melted the middle of the stack at 5000 K, held it at 3200 K for 4.5 ps, cooled it to 1400 K in 9 ps and then to 100 K, and relaxed it. r²SCAN in our DFT code at 500 eV (PAW, Γ point, dipole correction) then relaxed it for up to 12 steps, towards 0.12 eV/Å. Atoms tagged 0 stayed where the potentials put them, and those tagged 2 moved as one body. The undoped stacks' and crystalline oxides' values were calculated beforehand in our DFT code, with the same PAW files. A threshold shift is the vacuum step of a blank, which is the same stack with a layer of HfO₂, less this stack's. The learned potential is poor for open 4f shells, so it melted La in place of Nd, and only the DFT relaxation tells the two apart. There Nd is trivalent, with its 4f electrons held in the core, so their levels are left out of the gap. The blank's layer has as many cations as this one. What HSE06 adds to the blank is taken from a blank with eight. No cell was tested for whether bonds still join the silica to the hafnia.", "check_against_measurements": "At this dose the method failed its check. With La, Al and Y, mean shifts from the blank were 0.165 V off, where predicting no shift gives 0.166, though the three came out in the measured order. From the stack with no layer, which wasn't the check's zero, they were 0.05 V off. The measured values were interpolated or scaled from other doses, and the other elements and quantities are unchecked at this one. No measured shift was compared for Nd. Measured with Sc alone, in other stacks: −0.05 V for a whole film of its oxide, with fixed charge taken out (Adachi et al., ECS Transactions 11(4), 157, 2007).", "limits": "There is no silicon channel, gate metal or fixed charge, and the layer was put at the interface by hand. The potentials have no explicit long-range electrostatics. PET-MAD's energies favour large dipoles more than r²SCAN's do, so it probably exaggerates differences between layers. The slab's free faces can set its gap. The melt's height is fixed by an assumed volume for each oxide, which the added thickness mostly repeats.", "note": "This is one small glass. Its step scatters from glass to glass by 0.6 to 1.2 V, depending on the layer, so only the mean of many is a prediction. A state's shares are as our DFT code divides it among the atoms, and another division would give other shares.", "caution": "Some of these results are doubtful; see the notes after them.", "zero_of_the_shifts": "The blank only adds HfO₂ to HfO₂, which should shift nothing, yet its vacuum step lies 0.21 ± 0.05 V from that of the stack with no layer, for an unknown cause. So the zero of these shifts is unsure by about that much, and those from the blank were mostly more negative than the measured ones.", "threshold_shift_of_all_cells_V": {"mean": -0.239, "standard_error": 0.07, "cells": 127, "mean_from_the_stack_with_no_layer": -0.028}, "r2SCAN": {"vacuum_step_hafnia_less_silica_eV": -0.033, "slab_gap_eV": 3.854, "highest_filled_state_shares": {"O": 0.95, "Si": 0.0, "Hf": 0.05, "Sc": 0.0, "Nd": 0.0}, "lowest_empty_state_shares": {"O": 0.57, "Si": 0.09, "Hf": 0.23, "Sc": 0.01, "Nd": 0.1}, "threshold_shift_V": -1.196, "largest_force_left_eV_per_angstrom": 0.107, "dopants": {"Nd": {"effective_coordination_number": 5.25, "oxygen_bond_angstrom": 2.379, "share_of_its_oxygens_on_Si": 0.64, "share_of_its_oxygens_on_Hf": 0.64}, "Sc": {"effective_coordination_number": 5.18, "oxygen_bond_angstrom": 2.086, "share_of_its_oxygens_on_Si": 0.27, "share_of_its_oxygens_on_Hf": 1.0}}, "Si_O_Si_bridges": 41, "oxygens_on_one_Si": 14, "O_O_bonds": 0}, "structure_from_the_learned_potentials": {"cell_angstrom": [10.5, 10.5, 28.0], "elements": "O Si Si O O O Si O O O O Si O Si Si O Si Si O O O Si Si O O O O O O O O O Si O O O Si Si O O O Si O O O O Si O Si O Si O O O O Si O O Si Si O O Si Si O O Si O Si O O O Hf O O Hf O O Hf O O O Hf Hf Hf O O Hf O O Hf O O Hf O O O Hf O O O O O O Hf Hf O O O O O O O O O O O Hf Hf O O O O O O Hf Hf O O Hf O O Hf Hf Hf O O O O Hf O Hf Hf Hf Sc O O Nd O O Sc O Nd O", "tags": "1101111001111010111110111011011110010100000000110000011001111100100100001221221122211221221112221111111221112112122212211121221222112222211112211111111111", "positions_angstrom": [[1.631, 2.545, 9.474], [1.825, 8.026, 9.472], [0.545, 3.571, 8.927], [10.279, 9.984, 12.6], [0.161, 4.642, 10.142], [0.203, 2.18, 12.448], [2.658, 1.757, 10.443], [4.433, 6.752, 5.341], [5.133, 9.379, 5.836], [7.711, 9.352, 10.01], [4.822, 5.5, 9.591], [10.162, 6.215, 10.595], [7.658, 9.18, 12.566], [8.955, 9.348, 6.977], [3.789, 8.53, 11.722], [5.259, 4.156, 5.396], [6.004, 8.919, 16.847], [6.678, 9.25, 11.281], [3.714, 9.853, 12.68], [5.741, 0.121, 10.971], [8.357, 3.946, 12.24], [8.358, 6.497, 8.231], [0.188, 0.787, 11.679], [3.259, 2.6, 11.675], [3.338, 1.63, 14.21], [4.256, 7.725, 7.778], [8.786, 6.456, 9.778], [10.136, 6.1, 12.176], [6.817, 6.023, 8.154], [5.072, 5.823, 16.515], [4.758, 8.846, 15.802], [5.417, 8.216, 11.362], [5.63, 0.862, 9.462], [9.848, 2.943, 7.953], [9.446, 10.3, 8.191], [3.132, 7.258, 12.425], [4.066, 5.213, 5.774], [8.947, 9.65, 13.488], [5.896, 3.523, 7.807], [5.955, 1.586, 5.881], [10.474, 4.151, 5.664], [6.244, 3.152, 6.261], [1.408, 8.662, 8.014], [2.59, 8.597, 5.773], [10.284, 9.016, 6.052], [8.441, 7.936, 7.551], [6.808, 3.927, 11.842], [9.529, 0.845, 10.53], [6.064, 0.06, 6.495], [7.864, 3.404, 6.074], [1.165, 8.214, 6.481], [2.559, 4.74, 5.327], [1.379, 4.453, 7.83], [7.238, 1.289, 9.288], [1.674, 0.563, 10.994], [1.242, 4.994, 6.278], [0.971, 6.608, 6.31], [2.502, 6.522, 9.354], [8.903, 8.277, 16.168], [8.496, 0.224, 9.481], [2.964, 8.834, 10.302], [6.819, 4.095, 10.165], [9.262, 3.897, 6.739], [3.867, 6.323, 8.568], [4.087, 1.427, 9.657], [5.434, 0.229, 7.995], [4.122, 8.143, 6.18], [0.49, 7.586, 10.252], [6.134, 4.733, 8.868], [9.126, 5.378, 7.381], [7.634, 10.082, 6.338], [3.843, 5.244, 7.374], [4.661, 1.279, 12.708], [5.557, 7.695, 20.856], [5.555, 10.419, 20.663], [10.255, 4.093, 12.824], [9.056, 7.695, 20.855], [7.308, 5.209, 22.618], [3.47, 7.495, 16.923], [7.318, 1.351, 19.099], [9.059, 10.418, 20.663], [0.306, 2.768, 22.668], [9.056, 3.916, 22.245], [9.424, 3.446, 16.123], [7.032, 1.205, 15.386], [3.805, 5.21, 22.618], [9.054, 2.444, 20.855], [2.415, 2.387, 15.847], [3.805, 8.018, 22.67], [7.306, 2.767, 22.673], [9.164, 5.801, 18.333], [0.359, 0.948, 18.887], [8.503, 0.397, 14.356], [9.058, 9.165, 22.246], [0.307, 8.017, 22.669], [0.307, 10.46, 22.62], [2.565, 0.539, 16.532], [1.873, 5.06, 18.363], [5.805, 3.843, 18.258], [0.556, 2.449, 15.533], [5.366, 2.287, 16.342], [6.386, 10.498, 17.115], [10.407, 4.225, 17.764], [0.305, 5.21, 22.618], [2.057, 3.915, 22.244], [6.186, 4.206, 16.283], [2.054, 6.051, 16.629], [0.415, 6.42, 19.061], [7.306, 10.458, 22.62], [2.701, 3.444, 17.496], [1.726, 4.776, 13.319], [9.058, 5.169, 20.66], [3.567, 6.239, 18.861], [2.057, 10.418, 20.663], [5.557, 5.169, 20.662], [5.557, 2.444, 20.857], [7.474, 3.126, 15.037], [5.557, 3.916, 22.245], [7.306, 6.58, 21.144], [8.615, 1.679, 16.868], [3.819, 1.166, 18.997], [9.844, 4.722, 14.638], [2.057, 2.444, 20.855], [7.426, 6.504, 19.046], [3.806, 2.768, 22.671], [3.806, 1.329, 21.146], [5.559, 1.862, 18.325], [7.307, 8.017, 22.672], [2.055, 5.169, 20.661], [2.056, 9.165, 22.246], [9.324, 9.425, 17.228], [2.499, 8.752, 18.107], [0.305, 6.579, 21.144], [5.557, 9.166, 22.246], [0.305, 1.329, 21.145], [2.056, 7.696, 20.853], [3.806, 10.459, 22.621], [9.582, 6.913, 16.639], [5.779, 4.981, 12.514], [8.999, 0.464, 18.377], [2.402, 8.328, 15.263], [7.305, 1.33, 21.146], [3.806, 6.58, 21.144], [2.188, 0.077, 18.496], [3.447, 9.968, 14.835], [9.406, 8.478, 14.58], [6.108, 2.483, 12.175], [3.597, 5.043, 11.972], [5.647, 0.43, 14.2], [5.345, 8.035, 18.013], [5.557, 5.947, 18.595], [7.288, 8.237, 16.126], [0.96, 6.67, 14.514], [7.958, 4.722, 17.006]]}, "structure_after_r2SCAN": {"cell_angstrom": [10.5, 10.5, 28.0], "elements": "O Si Si O O O Si O O O O Si O Si Si O Si Si O O O Si Si O O O O O O O O O Si O O O Si Si O O O Si O O O O Si O Si O Si O O O O Si O O Si Si O O Si Si O O Si O Si O O O Hf O O Hf O O Hf O O O Hf Hf Hf O O Hf O O Hf O O Hf O O O Hf O O O O O O Hf Hf O O O O O O O O O O O Hf Hf O O O O O O Hf Hf O O Hf O O Hf Hf Hf O O O O Hf O Hf Hf Hf Sc O O Nd O O Sc O Nd O", "tags": "1101111001111010111110111011011110010100000000110000011001111100100100001221221122211221221112221111111221112112122212211121221222112222211112211111111111", "positions_angstrom": [[1.64, 2.531, 9.422], [1.833, 8.022, 9.46], [0.545, 3.571, 8.927], [10.329, 9.97, 12.509], [0.184, 4.647, 10.138], [0.257, 2.185, 12.395], [2.679, 1.801, 10.414], [4.433, 6.752, 5.341], [5.133, 9.379, 5.836], [7.756, 9.346, 9.968], [4.811, 5.49, 9.596], [10.179, 6.218, 10.594], [7.712, 9.097, 12.502], [8.955, 9.348, 6.977], [3.838, 8.511, 11.635], [5.259, 4.156, 5.396], [6.013, 8.92, 16.658], [6.723, 9.207, 11.23], [3.757, 9.828, 12.592], [5.785, 0.07, 10.926], [8.411, 3.929, 12.193], [8.358, 6.497, 8.231], [0.233, 0.796, 11.631], [3.265, 2.707, 11.6], [3.38, 1.652, 14.07], [4.256, 7.725, 7.778], [8.803, 6.454, 9.774], [10.179, 6.103, 12.175], [6.817, 6.023, 8.154], [5.06, 5.815, 16.307], [4.755, 8.865, 15.627], [5.462, 8.177, 11.275], [5.664, 0.857, 9.458], [9.848, 2.943, 7.953], [9.446, 10.3, 8.191], [3.186, 7.228, 12.302], [4.066, 5.213, 5.774], [8.999, 9.619, 13.392], [5.896, 3.523, 7.807], [5.955, 1.586, 5.881], [10.474, 4.151, 5.664], [6.244, 3.152, 6.261], [1.408, 8.662, 8.014], [2.59, 8.597, 5.773], [10.284, 9.016, 6.052], [8.441, 7.936, 7.551], [6.858, 3.887, 11.819], [9.564, 0.876, 10.494], [6.064, 0.06, 6.495], [7.864, 3.404, 6.074], [1.165, 8.214, 6.481], [2.559, 4.74, 5.327], [1.379, 4.453, 7.83], [7.261, 1.293, 9.264], [1.73, 0.582, 10.968], [1.242, 4.994, 6.278], [0.971, 6.608, 6.31], [2.486, 6.515, 9.316], [8.907, 8.26, 16.044], [8.518, 0.237, 9.473], [3.0, 8.838, 10.234], [6.855, 4.138, 10.154], [9.262, 3.897, 6.739], [3.867, 6.323, 8.568], [4.133, 1.428, 9.69], [5.434, 0.229, 7.995], [4.122, 8.143, 6.18], [0.499, 7.591, 10.244], [6.134, 4.733, 8.868], [9.126, 5.378, 7.381], [7.634, 10.082, 6.338], [3.843, 5.244, 7.374], [4.697, 1.262, 12.599], [5.56, 7.748, 20.68], [5.559, 10.471, 20.487], [10.306, 4.091, 12.818], [9.06, 7.747, 20.679], [7.312, 5.261, 22.441], [3.481, 7.5, 16.759], [7.334, 1.409, 18.921], [9.062, 10.47, 20.487], [0.309, 2.82, 22.491], [9.06, 3.968, 22.068], [9.43, 3.437, 16.047], [7.081, 1.2, 15.268], [3.809, 5.262, 22.442], [9.058, 2.497, 20.679], [2.412, 2.431, 15.668], [3.809, 8.07, 22.494], [7.309, 2.82, 22.497], [9.155, 5.788, 18.227], [0.356, 0.968, 18.719], [8.541, 0.373, 14.234], [9.061, 9.217, 22.07], [0.31, 8.069, 22.493], [0.31, 10.512, 22.444], [2.509, 0.582, 16.356], [1.874, 5.078, 18.226], [5.801, 3.873, 18.08], [0.559, 2.517, 15.317], [5.406, 2.295, 16.189], [6.399, 10.486, 16.965], [10.41, 4.213, 17.674], [0.309, 5.262, 22.442], [2.06, 3.967, 22.068], [6.203, 4.219, 16.098], [2.038, 6.062, 16.489], [0.414, 6.456, 18.889], [7.31, 10.51, 22.444], [2.682, 3.459, 17.334], [1.77, 4.782, 13.326], [9.061, 5.221, 20.484], [3.574, 6.263, 18.682], [2.06, 10.47, 20.487], [5.56, 5.222, 20.486], [5.56, 2.496, 20.681], [7.528, 3.11, 14.903], [5.56, 3.968, 22.068], [7.309, 6.632, 20.968], [8.678, 1.644, 16.721], [3.812, 1.204, 18.821], [9.833, 4.762, 14.588], [2.06, 2.496, 20.679], [7.423, 6.549, 18.876], [3.81, 2.82, 22.494], [3.809, 1.381, 20.97], [5.562, 1.896, 18.176], [7.31, 8.069, 22.496], [2.059, 5.221, 20.485], [2.06, 9.217, 22.069], [9.311, 9.398, 17.115], [2.563, 8.8, 17.94], [0.309, 6.632, 20.967], [5.561, 9.218, 22.07], [0.308, 1.381, 20.969], [2.059, 7.748, 20.677], [3.81, 10.511, 22.445], [9.587, 6.891, 16.498], [5.819, 4.875, 12.586], [9.002, 0.445, 18.256], [2.375, 8.331, 15.119], [7.309, 1.382, 20.97], [3.809, 6.632, 20.968], [2.192, 0.108, 18.333], [3.389, 9.97, 14.721], [9.483, 8.461, 14.48], [6.168, 2.421, 12.005], [3.656, 5.04, 12.017], [5.714, 0.457, 14.046], [5.368, 8.018, 17.817], [5.567, 5.946, 18.421], [7.298, 8.244, 15.925], [0.888, 6.652, 14.52], [7.957, 4.726, 16.885]]}, "notes_on_the_results": {"known_limit": "Where our DFT code holds a lanthanide's 4f shell in the core, it uses pslibrary's PAW files with an added f projector. That projector was set by agreement with VASP, so a repeat in VASP isn't wholly independent. "}, "run_times": ["melt and quench of 2 cells with the learned potential PET-MAD, 64 runs (154 atoms): 2,997 to 4,966 s each on 4 vCPUs (AMD EPYC, Intel Xeon).", "r²SCAN relaxation in our DFT code, 128 runs (154 atoms): 98 to 805 s each on 16 vCPUs (AMD EPYC, Intel Xeon).", "HSE06 single point in our DFT code, 4 runs (154 atoms): 372 to 585 s each on 16 vCPUs (AMD EPYC)."]}